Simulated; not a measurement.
{"step": "MoO2(acac)2* + H* → MoO2(acac)* + Hacac*", "abbreviations": {"Hacac": "acetylacetone (enol), C5H8O2", "acac": "acetylacetonate, C5H7O2"}, "face": "Mo(321)", "about": "Part of a network of reactions for the thermal atomic layer deposition of Mo on itself. The slab was cut from the crystal at rev-vdW-DF2's lattice (a = 3.149 Å), and is 8.2 Å thick, with its lowest 45% of atoms held. It has narrow (110) terraces, between close-packed steps. In rev-vdW-DF2's tests of this slab with Cl, CO and an adatom, a finer k-mesh than the energies' moved an energy of adsorption by up to 0.02 eV (0.9%), a wider cell (where the site was the same) by 0.010 eV (0.5%), and more held layers by 0.007 eV (0.4%), where the percentages are of those energies' mean size.", "method": "Plane-wave PAW DFT in our DFT code. rev-vdW-DF2 made the structures and vibrations, from starts that learned potentials proposed, and r²SCAN+rVV10, optB88-vdW and RPBE are single points on those structures. optB88-vdW is close kin to rev-vdW-DF2, so their agreement shows little, and RPBE has no dispersion, so it binds large fragments too weakly. A star marks what is adsorbed. Each fragment is alone in its cell on a clean face, where a film that grows is crowded and rough. Energies are electronic, with no zero-point energy unless they say so. The slab is Mo99, with its lowest 45 atoms held, in a cell of 1.67 nm² by 27.5 Å, with a dipole correction. Its k-mesh is 2×2 shifted for structures and 2×2 shifted for energies, which are extrapolated from a Gaussian smearing of 0.2 eV. Each energy had a search for lower electronic states. rev-vdW-DF2's also tested for a magnet, and the other methods have spin only where it found one. Wavenumbers are with the slab held still, so by the reduced mass the stretch of a bond to one of its atoms is too low, by up to about half where that atom is much the lighter. Reactants and products are each at their lowest found, and apart, from runs that aren't among those timed here. For a metal complex that any cycle doses, a whole silane, H2, O2, O3 and N2O, that is only among the forms in which it lands from the gas. Atoms count as bonded within 1.22 times the sum of their covalent radii plus 0.1 Å, and hollows of different stacking aren't told apart.", "search": "The learned potential PET-MAD began 64 scans, and refined the lowest. Another learned potential climbed from 32 copies of the lowest tops. A second search began from a low pose of MoO2(acac)2* that DFT had relaxed. DFT tried 5 of the lowest paths, and a lower one may exist. Moves between sites and conformers are taken to be faster than the step. One calculator jumped between all these structures, which is the likely cause of any warning on its trajectory's energy.", "known_errors": ["Against 15 barriers of small molecules on Ru, Rh, Ir and NiAl, derived from measurements (three are those of functionals that match molecular beams, one of them RPBE), the mean absolute error was 0.41 eV (46% of the mean size) in rev-vdW-DF2, 0.50 (55%) in r²SCAN+rVV10, 0.35 (39%) in optB88-vdW and 0.16 (18%) in RPBE. On average rev-vdW-DF2 put the 7 from the gas 0.56 eV (77%) too low, the 5 splittings on the surface 0.29 eV (31%) too low and the 3 recombinations 0.28 eV (22%) too high. In rev-vdW-DF2, 29 differences between them of over 0.2 eV (0.87 on average) were 58% off, and 86% had the right sign. So rev-vdW-DF2 missed our pass mark (0.2 eV and 25%, with differences under 50% off and 85% right in sign). RPBE met it. Trends between faces are barely tested. No measured case had a halogen, a precursor or a large ligand, or was on Mo or a silicide.", "In all 26 whole reactions that were checked against tabulated enthalpies (of metal halides, carbonyls and RuO₄), all four methods put the way from the gaseous precursor to the film too far uphill, by a mean 1.6 to 1.9 eV a molecule (47% to 57% of the mean size). Their spread doesn't show this error, and how it's shared among the steps is unknown.", "A random 162 steps were searched again on PET-MAD alone, about three times as hard and from another seed. In rev-vdW-DF2 its top was over 0.1 eV lower (about 14% of a typical barrier) in 24, and that much higher in 11. Only 10 of the lower ones were converged saddles that lead to the products, and those were at most 0.5 eV lower.", "As a test of the program alone, VASP made r²SCAN+rVV10 single points on the same structures for 1099 steps of smaller fragments without spin. Its barriers differed from our DFT code's by a mean 0.004 eV (0.6% of their mean size), and by at most 0.03."], "outcome": "On the lowest proposed path DFT couldn't converge this step's saddle, so the barrier is only an estimate, which may be too high or too low. The top is no stationary point: DFT relaxed it with its reacting coordinates held where PET-MAD's path was highest, and with springs on any other bond within the adsorbate that was about to part. Its distances from the slab were held too, as a first relaxation slid away from that point or was otherwise unsound. ", "reaction_energy_eV": {"rev-vdW-DF2": -0.64, "r²SCAN+rVV10": -0.79, "optB88-vdW": -0.48, "RPBE": -0.47, "range": "0.32 eV, 54% of their mean size (0.31 eV without RPBE)", "signs": "agree"}, "in_rev-vdW-DF2": {"apart": {"MoO2(acac)2*": "Mo to 6 Mo; O to 2 Mo (×3); C to 1 Mo; C to 3 Mo; H to 1 Mo; C to 2 Mo; O to 3 Mo", "H*": "H to 2 Mo", "MoO2(acac)*": "Mo to 6 Mo; C to 2 Mo (×2); O to 1 Mo (×2); C to 1 Mo (×2); H to 1 Mo; O to 2 Mo; O to 3 Mo", "Hacac*": "C to 1 Mo (×2); O to 2 Mo; C to 2 Mo; O to 1 Mo"}, "at_the_top": {"bonds_to_the_slab_Å": {"Mo1–Mo(s)": [2.55, 2.64, 3.1, 3.11, 3.44], "O15–Mo(s)": [2.08], "C20–Mo(s)": [2.11], "O21–Mo(s)": [2.21, 2.38], "C22–Mo(s)": [2.4, 2.4, 2.46], "H23–Mo(s)": [2.15], "C24–Mo(s)": [2.41, 2.41, 2.54], "C25–Mo(s)": [2.48], "H26–Mo(s)": [2.02], "O29–Mo(s)": [1.96], "O30–Mo(s)": [1.97], "O31–Mo(s)": [2.0, 2.09, 2.29], "H32–Mo(s)": [1.91, 1.98, 2.04]}, "own_bonds_Å": {"C2–C6": 1.5, "Mo1–O7": 2.12, "C6–O7": 1.28, "C6–C8": 1.41, "C8–C10": 1.38, "C10–C11": 1.49, "Mo1–O15": 2.36, "C10–O15": 1.31, "C16–C20": 1.5, "Mo1–O21": 2.13, "C20–O21": 1.43, "C20–C22": 1.49, "C22–C24": 1.55, "C24–C25": 1.53, "C25–H26": 1.16, "C24–O29": 1.4, "Mo1–O30": 1.89, "Mo1–O31": 1.99}, "bader_charge_e": -3.62, "bader_charges_e": {"Mo1": 1.58, "C2": 0.02, "C6": 0.78, "O7": -1.13, "C8": -0.03, "C10": 0.66, "C11": -0.06, "O15": -1.16, "C16": 0.04, "C20": 0.23, "O21": -1.11, "C22": -0.37, "C24": 0.22, "C25": -0.06, "O29": -0.99, "O30": -0.93, "O31": -1.13}, "work_function_eV": {"clean": 4.46, "with_it": 3.75}, "d_band_centre_of_the_bonded_atoms_when_clean_eV": -0.19, "largest_move_of_a_slab_atom_Å": 0.44, "wavenumbers_cm-1": "10 67 75 86 101 110 134 143 150 159 164 166 173 184 188 193 219 237 242 249 275 290 294 299 309 357 369 383 404 414 438 439 473 477 516 553 562 585 626 644 651 657 669 726 754 776 853 865 909 918 920 936 973 985 1003 1009 1010 1022 1026 1039 1043 1119 1163 1175 1198 1236 1242 1284 1318 1341 1346 1357 1358 1376 1404 1410 1420 1424 1434 1468 1531 1552 2339 2565 2566 2763 2907 2934 2948 2980 3003 3010 3014 3026 3049 3110"}}, "notes": ["Whatever has over nine atoms other than H is in a wider cell than the rest. Each energy is taken against its own cell's clean slab."], "run_times": ["a search for a fragment's poses with the learned potential PET-MAD (130 atoms): 2,681 s on 16 vCPUs (Intel Xeon).", "a search for a step's saddles with the learned potential PET-MAD, 2 runs (131 atoms): 5,103 to 6,095 s each on 16 vCPUs (Intel Xeon).", "rev-vdW-DF2 search for a saddle and its ends in our DFT code, with the learned potential PET-MAD choosing the steps, 2 runs (131 atoms): 19,788 to 25,037 s each on 16 vCPUs (Intel Xeon).", "rev-vdW-DF2 relaxation of a slab in our DFT code (99 atoms): 82 s on 16 vCPUs (AMD EPYC).", "rev-vdW-DF2 single point on a slab in our DFT code, with a search for lower electronic states, 3 runs (99 to 131 atoms): 55 to 2,252 s each on 16 vCPUs (AMD EPYC, AMD EPYC 9755).", "r²SCAN+rVV10 single point on a slab in our DFT code, with a search for lower electronic states, 2 runs (99 to 131 atoms): 239 to 754 s each on 16 vCPUs (AMD EPYC, AMD EPYC 9755).", "optB88-vdW single point on a slab in our DFT code, with a search for lower electronic states, 2 runs (99 to 131 atoms): 105 to 240 s each on 16 vCPUs (AMD EPYC, AMD EPYC 9755).", "RPBE single point on a slab in our DFT code, with a search for lower electronic states, 2 runs (99 to 131 atoms): 40 to 217 s each on 16 vCPUs (AMD EPYC, AMD EPYC 9755).", "searches for saddles and their ends with a learned potential, and not DFT (131 atoms): 43 s on one shared H100.", "rev-vdW-DF2 relaxation of a held top in our DFT code, with the learned potential PET-MAD choosing the steps, 2 runs (131 atoms): 500 to 705 s each on 16 vCPUs (AMD EPYC 9755, Intel Xeon).", "rev-vdW-DF2 force constants of an adsorbate by finite differences in our DFT code, 6 runs (131 atoms): 2,179 to 4,187 s each on 16 vCPUs (AMD EPYC 9755, Intel Xeon 6975P-C)."]}